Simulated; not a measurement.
{"formula": "CuSbS2", "space_group": "Pnma", "property": "the gap in a hybrid that is tuned to an exact condition in this crystal", "method": {"name": "an optimally tuned hybrid, starting from the crystal as relaxed in r²SCAN+rVV10", "program": "Our DFT code; Quantum ESPRESSO 7.5 and the patched development version 8.0dev_s227 for the tuning; Wannier90 4.0.3", "run_in": "an optimally tuned hybrid with spin–orbit coupling", "in_general": "It is a PBE-based variant of Wing et al.'s hybrid (arXiv:2012.03278). Exact exchange has a share 1/ε∞ at long range. At short range it is tuned until removing an electron from a valence Wannier function costs its level's depth. Elements beyond Ni bring spin–orbit coupling. On 16 simple solids' measured cells, ours missed measured gaps by 0.13 eV on average, 0.4 at worst, allowing for omitted zero-point motion. Quantum ESPRESSO gives the energies, Wannier90 the function, pydefect the images' term and our DFT code the bands. Our own scripts find the share and the function's level and spread, and take spin–orbit coupling and off-mesh edges from a simpler hybrid.", "caveats": ["With r²SCAN's permittivity in place of a hybrid's, this version's gaps lay 0.1 eV under the published method's on average in 16 solids, and 0.3 eV under at most."]}, "notes": ["The crystal as relaxed in r²SCAN+rVV10 was calculated, with no atom moved, in a hybrid based on PBE whose share of exact exchange changes smoothly with the distance between electrons, from one value to another, and is half-way at 1.3 Å. That distance, set by a range parameter of 0.2 per bohr, is held fixed. Quantum ESPRESSO and Wannier90 tuned the share, and our DFT code gave the bands."], "caution": "Some of these results are doubtful; see the notes after them.", "structure": {"cell": {"a": 6.045, "b": 3.772, "c": 14.409}, "sites": [["Cu", "4c", 0.2458, 0.25, 0.1736], ["Sb", "4c", 0.2738, 0.25, 0.9364], ["S", "4c", 0.1216, 0.25, 0.3224], ["S", "4c", 0.378, 0.25, 0.5986]], "relaxed_in": "r²SCAN+rVV10", "starting_structure": "a measured one from the Crystallography Open Database"}, "values": {"band_gap_by_the_optimally_tuned_hybrid_in_eV": 1.54, "excess_of_the_least_direct_gap_over_the_band_gap_by_the_optimally_tuned_hybrid_in_eV": 0.05, "tuned_share_of_exact_exchange_at_short_range_in_%": 21, "spread_of_the_Wannier_function_that_it's_tuned_on_in_Å²": 3.02}, "notes_on_the_results": {"notes": ["At long range the share is 8.1%, the inverse of the electronic permittivity, which by perturbation theory in r²SCAN is 12.3, the mean of the principal values 11.8, 12.2 and 13.0.", "The share at short range was tuned on a Wannier function of the topmost isolated valence bands (11 per formula unit). Of the functions nearest to S, which make up 62% of the levels near the valence top, it had the highest mean level in a first trial. Its centre is at S, and its spread is 3.02 Å². The functions nearest to Cu make up 38%, and tuning on one of them could move the gap by a few tenths of an eV or more.", "In exact theory, taking an electron out of the highest filled level costs just that level's depth. A solid's bands are too spread out to show whether a hybrid obeys this, so it is asked of the function. In a cell of 64 atoms, with 0.14 eV added for the hole's periodic images, taking the electron out cost 0.04 eV more than the depth at a share of 19%, and 0.04 eV less than the depth at a share of 23%. A straight line through those gives the tuned share, 21.0%. An error of a tenth in the images' term would move that by 0.8 points.", "Band gap in the tuned hybrid, with spin–orbit coupling: 1.54 eV, indirect, from the zone-boundary point k = (0, 0, 0.5) to a point near k = (0.49, 0.47, 0.47). The least direct gap is 1.59 eV, at a point near k = (0.13, 0, 0). Without the coupling the band gap is 1.56 eV. The change that the coupling makes was found on a coarser k-mesh. Here k is in the reciprocal axes of the conventional cell."]}, "run_times": {"this_calculation": ["Our DFT code, r²SCAN DFPT permittivity and Born charges with their ground state (16 atoms, 80 k-points, 448-point k-mesh for the field's response in a reduced basis): 4.3 min on 16 vCPUs (AMD EPYC).", "pydefect, image-charge correction: 2 s on 4 vCPUs (Intel Xeon).", "Our DFT code, PBE-based global hybrid single point with band energies, 2 runs (16 atoms): 2.0 min (18 k-points, bands at 9 k-points) and 3.1 min (64 k-points, bands at 4 k-points) on 16 vCPUs.", "Our DFT code, range-separated hybrid single point, 2 runs (16 atoms): 27 s (18 k-points) and 1.7 min (64 k-points) on 16 vCPUs (AMD EPYC).", "Our DFT code, r²SCAN+SOC single point with band energies (16 atoms, 24 k-points, with a search for the band edges over many further k-points): 10 min on 16 vCPUs (AMD EPYC).", "Our DFT code, PBE-based global hybrid+SOC single point with band energies (16 atoms, 18 k-points, bands at 3 k-points): 9.9 min on 32 vCPUs (Intel Xeon)."]}}